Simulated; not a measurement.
{"formula": "LaTeCl", "space_group": "P4/nmm", "property": "electric field gradients and quadrupole couplings", "method": {"name": "r²SCAN+rVV10", "program": "dft", "known_error": "In our tests on 74 crystals, 83 quadrupole couplings of various elements lay typically 10% from the measured ones, and within 25% four times in five, though small ones can be far off."}, "notes": ["The gradients are for atoms at rest. Vzz is the tensor's principal value of largest size. A coupling is the size of eQVzz/h, for the isotope's tabulated quadrupole moment Q (Stone, IAEA, INDC(NDS)-0833, 2021).", "Spin–orbit coupling is left out, which can move the gradients at and beside Te. In our tests it moved some heavy elements' by next to nothing, and Bi's in Bi₂Se₃ by over half.", "The remaining notes are on the crystal's structure and ground state.", "With spin–orbit coupling a gap in r²SCAN+rVV10 is usually too narrow, so it needn't be nearer the real one than the gap without."], "caution": "The crystal's structure or ground state is in some doubt; see the notes after the results.", "structure": {"origin_choice": 2, "cell": {"a": 4.535, "c": 8.274}, "sites": [["La", "2c", 0.25, 0.25, 0.241], ["Te", "2c", 0.25, 0.25, 0.6389], ["Cl", "2a", 0.75, 0.25, 0]], "relaxed_in": "r²SCAN+rVV10", "starting_structure": "a calculated one from the Materials Project"}, "values": {"sites": {"La": {"Vzz_1e21_V_per_m2": -2.19, "asymmetry": 0.0, "isotope": "139La", "quadrupole_coupling_size_MHz": 10.9, "highest_NQR_line_MHz": 2.34}, "Te": {"Vzz_1e21_V_per_m2": -9.51, "asymmetry": 0.0}, "Cl": {"Vzz_1e21_V_per_m2": 4.46, "asymmetry": 0.0, "Vzz_axis": "along c", "isotope": "35Cl", "quadrupole_coupling_size_MHz": 8.81, "highest_NQR_line_MHz": 4.4}}}, "ground_state": {"method": "r²SCAN+rVV10", "program": "dft", "energy_above_hull_meV_per_atom": 0, "magnetic_order": "none"}, "notes_on_the_results": {"notes": ["By Löwdin's projections, Cl's p orbital along the axis of Vzz holds 1.76 electrons, and the two across it 1.82 each on average. These counts move charge from anions to cations, so they compare only between sites with like neighbours, and to about 0.03 electron. In our tests an imbalance of under 0.2 electron followed the gradient poorly.", "The remaining notes are on the crystal's structure and ground state.", "At its size, the gap in r²SCAN+rVV10 is typically 20 to 40% too narrow, by our tests, and can be under half the real one."]}, "run_times": {"this_property": ["r²SCAN+rVV10 single point with electric field gradients (6 atoms, 216 k-points): 8 s on 4 vCPUs (AMD EPYC).", "r²SCAN+rVV10 single point (6 atoms, 216 k-points): 13 s on 4 vCPUs (AMD EPYC).", "Together these used 84 vCPU-seconds."]}}